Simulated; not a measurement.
{"formula": "TaV2PtN", "space_group": "P4/mmm", "property": "magnetic moments under pressure", "method": {"name": "r²SCAN, from cells of slightly less and more volume with the shape and atoms relaxed, at 0 K", "program": "dft", "known_error": "In our tests of r²SCAN on three strongly magnetic metals, the net moment's fall with pressure was within 12% of the measured one in two of them, but three times too small in YFe₂, and in 29 crystals whose d ln m/d ln V was 1 or more, another meta-GGA found no magnetic order in half, and typically differed by a factor of two in the rest."}, "notes": ["r²SCAN can give V, Cr or Mn moments that are too large, or that the real metal lacks, and may then make it far too soft. In one test, on ten metals in which a third or more of the atoms were of those elements and had at least 1 μB, three bulk moduli were 24 to 43% below the measured ones, and the rest within 18%.", "The values leave out spin–orbit coupling.", "The remaining notes are on the crystal's structure and ground state.", "r²SCAN can give a metal moments that are too large, or that the real one lacks, and can choose the wrong order."], "caution": "The crystal's structure or ground state is in some doubt; see the notes after the results.", "structure": {"cell": {"a": 3.97, "c": 4.201}, "sites": [["Ta", "1a", 0, 0, 0], ["V", "2e", 0, 0.5, 0.5], ["Pt", "1c", 0.5, 0.5, 0], ["N", "1b", 0, 0, 0.5]], "relaxed_in": "r²SCAN", "starting_structure": "a calculated one from the Alexandria database"}, "values": {"log_moment_slope_with_log_volume": 1.58, "hydrostatic_bulk_modulus_GPa": 240}, "ground_state": {"method": "r²SCAN", "program": "dft", "energy_above_hull_meV_per_atom": 0, "magnetic_order": "antiferromagnetic"}, "notes_on_the_results": {"notes": ["With 2% less and more volume (steps of 0.02 in ln V), and the shape and atoms relaxed, in the same magnetic order, the pressure changes by +5.02 and −4.59 GPa, which is a bulk modulus of 240 GPa. Each 1% of volume changes a by 0.34% and c by 0.31%.", "The integral of the spin density's size, which is 0.72 μB per atom, changes by −3.18% when squeezed and by +3.15% when stretched, so d ln m/d ln V is 1.58.", "The remaining notes are on the crystal's structure and ground state.", "In its magnetic order, a distortion strains the crystal by up to 0.6%, which is averaged out in the structure that is given."]}, "run_times": {"this_property": ["r²SCAN relaxation in a fixed cell, 6 runs (10 atoms, 686 k-points, spin-polarised, 1 step): 18 to 28 s each on 16 vCPUs, summing to 2.5 min."]}}